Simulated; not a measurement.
{"formula": "Ba2ZnN2", "space_group": "I4/mmm", "property": "Bader charges", "method": {"name": "r²SCAN, with Bader's analysis of the density", "program": "our DFT code", "known_error": "In our tests on over 100 crystals, our DFT code's and VASP's mean charges of an element differed by 0.01 e in the median, and by about 0.3 e at most, in perchlorates, where our DFT code's match a calculation with all the electrons."}, "notes": ["A Bader charge is not an oxidation state: in a salt it's usually smaller, and in an alloy it also counts how the atoms share the space.", "Our own script averages the atoms' charges, and gives any maximum of the density on a bond between two like atoms of a non-metal or metalloid to those atoms."], "values": {"mean_charges_e": {"Ba": 1.38, "Zn": 0.54, "N": -1.65}, "mean_basin_volumes_Å3": {"Ba": 26.8, "Zn": 20.7, "N": 19.1}}, "structure": {"cell": {"a": 4.175, "c": 12.906}, "sites": [["Ba", "4e", 0, 0, 0.3444], ["Zn", "2a", 0, 0, 0], ["N", "4e", 0, 0, 0.1409]], "relaxed_in": "r²SCAN", "starting_structure": "a measured one from the Crystallography Open Database"}, "ground_state": {"method": "r²SCAN", "program": "our DFT code", "energy_above_hull_meV_per_atom": 0, "magnetic_order": "none"}, "notes_on_the_results": {"notes": ["The remaining notes are on the crystal's structure and ground state.", "At its size, the gap in r²SCAN is typically 20 to 40% too narrow, by our tests, and can be under half the real one."]}, "run_times": {"this_property": ["Our DFT code, r²SCAN single point with Bader charges (5 atoms, 400 k-points): 7 s on 4 vCPUs (Intel Xeon)."]}}